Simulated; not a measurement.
{"formula": "Ti0.75V2.25B4", "space_group": "Immm", "property": "random alloy", "of": {"alloy": "(Ti1-xVx)3B4", "x": 0.75}, "method": {"name": "r²SCAN on a special quasirandom cell of 56 atoms, at 0 K and without the entropy of mixing", "program": "The DFT code, and icet 4.0 for the arrangement", "known_error": "We have no test on such alloys, and in our tests on eight alloys of two metals, the mixing energy missed the measured or fitted one by 17 meV per atom on average, and by 48 in Cu–Au."}, "notes": ["Neither end member was found to have moments, and the cell was calculated without spin.", "The distances are means over each shared site's 7 or 12 nearest atoms.", "Ti is spread evenly over 2 kinds of site, though real atoms may prefer one."], "values": {"mixing_energy_meV_per_atom": -4.7, "interaction_parameter_eV_per_shared_site": -0.059, "formation_energy_eV_per_atom": -0.91, "density_g_per_cm3": 5.28, "volume_Å3_per_atom": 8.71, "volume_above_vegards_law_percent": -0.3, "mean_nearest_neighbour_distances_Å": {"Ti–B": 2.31, "V–B": 2.29}}, "structure": {"cell": {"a": 2.984, "b": 3.08, "c": 13.273}, "sites": [[{"Ti": 0.25, "V": 0.75}, "2a", 0, 0, 0], [{"Ti": 0.25, "V": 0.75}, "4j", 0.5, 0, 0.187], ["B", "4i", 0, 0, 0.4347], ["B", "4j", 0.5, 0, 0.3645]], "relaxed_in": "r²SCAN", "starting_structure": "one between the relaxed Ti3B4 and V3B4, both begun in the structure of Ti3B4, which is a calculated one from the Materials Project"}, "ground_state": {"method": "r²SCAN", "program": "dft", "energy_above_hull_meV_per_atom": 63}, "notes_on_the_results": {"notes": ["Among measured and predicted phases the hull is of VB (Cmcm), TiB2 (P6/mmm) and V3B4 (P-4m2), and lies 68 meV per atom below the end members in this structure, from which the mixing energy is taken.", "The mixing energy takes the end members on the cell's own k-points, and would be −4.6 meV per atom with them on their usual meshes. In our tests on small cells of metals, the k-points left errors of up to 4 meV per atom in the mixing energy.", "The structure is the supercell's average, in Ti3B4's symmetry, and the atoms lie up to 0.04 Å from its sites. A learned potential took the relaxation's first steps, and DFT finished it.", "The formation energy is relative to bcc V, ω-Ti (lower in r²SCAN than its usual form) and α-rhombohedral B."]}, "run_times": {"this_property": ["r²SCAN single point, 9 runs: from 5 s (7 atoms, 144 k-points, spin-polarised) to 24 s (7 atoms, 512 k-points, spin-polarised, light settings) on 4 vCPUs, summing to 92 s.", "r²SCAN single point, 3 runs (14 atoms, spin-polarised, light settings): from 9 s (288 k-points) to 10 s (256 k-points) on 16 vCPUs (AMD EPYC), summing to 28 s.", "r²SCAN relaxation, 2 runs (7 atoms): 7 s (576 k-points, 6 steps) and 8 s (1,280 k-points, 4 steps) on 16 vCPUs (AMD EPYC).", "r²SCAN single point with band energies (7 atoms, 675 k-points, bands at 535 k-points): 7 s on 16 vCPUs (AMD EPYC).", "The learned potential PET-OMat, first guess at the structure, which DFT may not use (7 atoms): 11 s on 4 vCPUs (AMD EPYC).", "r²SCAN single point, 11 runs: from 7 s (7 atoms, 576 k-points, light settings) to 39 s (7 atoms, 1,440 k-points) on 4 vCPUs (Intel Xeon), summing to 3.3 min.", "r²SCAN single point, 3 runs: from 3 s (14 atoms, 288 k-points, spin-polarised, light settings) to 3.1 min (56 atoms, 180 k-points) on 16 vCPUs, summing to 3.4 min.", "r²SCAN relaxation, 3 runs: from 4 s (7 atoms, 1,600 k-points, 4 steps) to 2.6 min (56 atoms, 100 k-points, 5 steps) on 16 vCPUs, summing to 2.8 min.", "r²SCAN single point with band energies (7 atoms, 800 k-points, bands at 571 k-points): 4 s on 16 vCPUs (AMD EPYC).", "The learned potential PET-MAD, relaxations of the shaken end members, with the choice of their supercell (56 atoms): 20 s on 4 vCPUs (AMD EPYC).", "icet and the learned potential PET-MAD, search for a special quasirandom structure, and its relaxation to start DFT from (56 atoms): 33 s on 4 vCPUs (AMD EPYC).", "Together these used 2.3 vCPU-hours.", "Its runs, timed or not, include those on its pure end members."]}}